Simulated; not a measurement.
{"title": "Diffusion of Sn through Ru₂Al₃, by Al vacancies", "series": ["Guests in Ru₂Al₃, on the Al site", "Sn in intermetallic compounds, on a host atom's site"], "method": "Plane-wave PAW DFT in our DFT code, in a neutral periodic cell of the ideal crystal, of fixed size, at 0 K, with no zero-point energy or spin–orbit coupling. The learned potential PET-MAD-S 1.6 proposed starting structures, and gives none of the values. r²SCAN relaxed them with quicker settings: a 2×2×2 k-mesh, a smearing of 0.2 eV, coarser grids, larger cores for a host's late metals, and plane waves that fade out around 390 eV. r²SCAN's energies are single points at those structures, on a 5×5×5 mesh (interpolated from a coarser one) with that cutoff at 450 eV and a search for lower electronic and magnetic states, and are extrapolated from a smearing of 0.1 eV to none. PBEsol, RPBE and optB86b-vdW gave single points on the coarse mesh, with spin only where r²SCAN has moments and with those structures stretched to each one's own lattice, and take r²SCAN's correction for the mesh.", "search": "The potential found 20 forms and tried 64 paths between them. r²SCAN then made 23 relaxations, screened the saddles that could matter by single points, and made 4 climbing-image elastic bands, from bent starts. No saddle's vibrations were calculated. The search allows one vacancy, within 5.0 Å of the guest, and at most one host atom on a wrong site, so it leaves out clusters of vacancies. This is diffusion through the perfect lattice, while in a real film grain boundaries are often much faster.", "definitions": "The migration barrier is the highest saddle of the lowest path found on which the guest can travel without end, over the defect's lowest form. The pair has to travel as a whole, so the vacancy must also get round the guest, or leave it and come back. A binding energy is positive where the two attract. The activation energies are the highest saddle over the lone guest on its site, with and without the cost of making the vacancy, and hold at low temperature while few guests are paired. But where a vacancy costs less than the binding energy, most guests on these sites are paired in equilibrium, so the one with equilibrium vacancies counts from the pair, and equals the migration barrier. Clusters aren't allowed for. A guest that prefers another sort of site has to pay that difference too. A removed host atom goes to a reservoir at either of two limits. Each is where the host meets that pure element (hexagonal close-packed Ru; face-centred cubic Al) or, if that comes first, where the other element's vacancies cost nothing. Each method has its own limits, which are named as in r²SCAN. These are outer bounds, which ignore antisites, the host's other compounds and any that the guest would form. A relaxation volume is by how much the defect would swell the crystal at a fixed shape (which the bulk modulus also assumes), and directions are on the conventional cell's three axes.", "known_errors": "Against measurements, the main method's activation energies with equilibrium vacancies, taken at a pure element's chemical potential or midway between the two and not at these records' narrower limits, were 51% off on average (2.25 eV, and at worst 101% too high, for Mo in MoSi₂) for 10 cases in TiC, ZrC, NbC, NiAl, MoSi₂, TiSi₂, CoSi₂ and TiN, and 9 were too high. That misses our mark for the values. The other functionals erred alike. The cell's size and the search's limits explain a part. The rest, which wasn't tested, is probably that real samples are off stoichiometry, and diffuse by clusters of defects or along boundaries. So diffusion in a real film may be many decades faster. The barrier wasn't checked apart from the other terms. In tests, a final mesh 1.6 times as dense moved 9 barriers by 0.01 eV on average (0.4% of their size, and 0.03 eV at most), and 21 vacancies' formation energies by 0.03 eV on average (1.4% of their size, and 0.13 eV at most). Cells of twice the size moved 14 barriers by 0.09 eV on average (3.0% of their size, and 0.39 eV at most), and 12 vacancies' formation energies by 0.07 eV on average (2.3% of their size, and 0.29 eV at most). VASP in our DFT code's place moved 7 barriers by 0.01 eV on average (0.3% of their size, and 0.02 eV at most), and 4 vacancies' formation energies by 0.01 eV on average (0.3% of their size, and 0.02 eV at most). The search can miss a lower path or form. Of 53 routes that a test searched again, twice as hard and with other potentials, 4 ended with a saddle or a resting form over 0.1 eV lower, and 2 with one that much higher, by up to 23% of the barrier. Binding energies are less sure in proportion. The denser mesh moved 7 of them by 0.03 eV on average (9% of their size, and 0.06 eV at most), and the larger cells moved 10 by 0.04 eV (10%, and 0.14 eV at most).", "doubts": ["Some of these results are doubtful; see the notes after them."], "host": {"name": "Ru₂Al₃", "structure": "Os₂Al₃ type", "space_group": "I4/mmm (139)", "r²SCAN lattice constants, Å": [3.077, 3.077, 14.287], "r²SCAN bulk modulus, GPa": 194, "supercell": "125 sites, at least 13.01 Å from their images", "formation energy, eV per atom": {"r²SCAN": -0.77, "PBEsol": -0.67, "RPBE": -0.67, "optB86b-vdW": -0.67}, "r²SCAN mean Bader charges, e": {"Ru": -2.96, "Al": 1.98}, "r²SCAN chemical potentials, in eV from the pure elements'": {"Ru-rich": {"Ru": 0.0, "Al": -1.28}, "Al-rich": {"Ru": -1.91, "Al": 0.0}}}, "values": {"migration barrier, eV": {"r²SCAN": 1.69, "PBEsol": 1.54, "RPBE": 1.48, "optB86b-vdW": 1.52}, "vacancy's formation energy, eV": {"against pure Al": {"r²SCAN": 3.28, "PBEsol": 3.15, "RPBE": 2.89, "optB86b-vdW": 2.98}, "Ru-rich": {"r²SCAN": 2.0, "PBEsol": 2.03, "RPBE": 1.77, "optB86b-vdW": 1.87}, "Al-rich": {"r²SCAN": 3.28, "PBEsol": 3.15, "RPBE": 2.89, "optB86b-vdW": 2.98}}, "activation energy with equilibrium vacancies, eV": {"Ru-rich": {"r²SCAN": 3.22, "PBEsol": 3.12, "RPBE": 2.81, "optB86b-vdW": 2.93}, "Al-rich": {"r²SCAN": 4.49, "PBEsol": 4.24, "RPBE": 3.93, "optB86b-vdW": 4.05}}, "binding energy of the lowest pair, eV": {"r²SCAN": 0.48, "PBEsol": 0.44, "RPBE": 0.44, "optB86b-vdW": 0.45}, "activation energy at a fixed concentration of vacancies, eV": {"r²SCAN": 1.22, "PBEsol": 1.1, "RPBE": 1.04, "optB86b-vdW": 1.07}, "the path's highest hop that moves the guest": {"in which": "the guest moves 2.14 Å", "its top over the lowest pair, eV": {"r²SCAN": 1.16, "PBEsol": 1.05, "RPBE": 0.98, "optB86b-vdW": 1.02}}, "directions": "That barrier is for travel within the (0 0 1) plane or any equivalent. A vacancy that goes further than 5.0 Å from the guest wasn't tried, and might open more directions at that barrier.", "migration barrier in all three dimensions (an upper bound), eV": {"r²SCAN": 4.08, "PBEsol": 3.95, "RPBE": 3.61, "optB86b-vdW": 3.78}, "agreement": "r²SCAN, PBEsol, RPBE and optB86b-vdW put the migration barrier from 1.48 to 1.69 eV, a spread of 12% of r²SCAN's value."}, "rates": {"about": "Each is log₁₀ of a rate in s⁻¹, as ν exp(−E/kT) with that functional's energy. ν is 6 THz, the frequency in a sine-shaped well of the limiting hop's r²SCAN height, length and mass. That leaves out the entropy and the number of equivalent hops, which can add two or more decades, and an error of 0.1 eV is 0.75 decades at 400 °C.", "one pair's passages over the highest saddle": {"100 °C": {"r²SCAN": -10.1, "PBEsol": -8.0, "RPBE": -7.2, "optB86b-vdW": -7.8}, "400 °C": {"r²SCAN": 0.1, "PBEsol": 1.3, "RPBE": 1.7, "optB86b-vdW": 1.4}, "800 °C": {"r²SCAN": 4.8, "PBEsol": 5.6, "RPBE": 5.8, "optB86b-vdW": 5.6}}}, "the lowest form, in r²SCAN": {"form": "The guest is on a site of Al, 0.09 Å from its centre. Empty site: Al (2.7 Å from the guest).", "guest's nearest atoms' distances, Å": {"Ru": [2.63, 2.63, 2.63, 2.63, 2.73, 2.73, 2.73, 2.73], "Al": [2.92, 3.13, 3.13, 3.13, 3.13]}, "guest's Bader charge, e": 0.49, "guest's Bader volume, Å³": 15.5, "guest's moment, μB": 0.0, "relaxation volume, Å³": 0.4, "atoms around the guest (x y z from it, Å)": "Ru 1.56 -1.56 1.44; Ru 1.56 1.56 1.44; Ru -1.56 -1.56 1.44; Ru -1.56 1.56 1.44; Ru -1.55 -1.55 -1.64; Ru 1.55 -1.55 -1.64; Ru 1.55 1.55 -1.64; Ru -1.55 1.55 -1.64; Al 0.00 0.00 -2.92; Al -3.13 0.00 -0.09; Al 0.00 -3.13 -0.09; Al 3.13 0.00 -0.09; Al 0.00 3.13 -0.09"}, "the highest saddle, in r²SCAN": {"on a hop in which": "an atom of Al moves 2.57 Å", "that atom's nearest atoms' distances, Å": {"Ru": [2.42, 2.5, 2.92, 3.05], "Al": [2.52, 2.54, 2.69], "Sn": [2.65]}, "guest's nearest atoms' distances, Å": {"Ru": [2.59, 2.62, 2.62, 2.64, 2.73], "Al": [2.65, 2.72, 2.74, 2.78, 2.91, 3.01, 3.09, 3.13]}, "guest's Bader charge, e": -0.09, "guest's Bader volume, Å³": 17.7, "guest's moment, μB": 0.0, "relaxation volume, Å³": 1.4, "atoms around the guest (x y z from it, Å)": "Ru 1.55 1.53 1.39; Ru -1.61 -1.57 1.34; Ru 1.55 -1.60 1.37; Ru -1.57 1.53 1.48; Al -2.39 0.83 -0.78; Al 1.58 1.56 -1.57; Ru -0.04 -0.03 -2.73; Al 1.57 -1.62 -1.55; Al -1.64 -1.63 -1.55; Al 0.00 -0.05 2.91; Al -0.08 3.00 0.06; Al 3.09 -0.04 0.10; Al -0.03 -3.12 0.10"}, "path": {"about": "Energies here are r²SCAN's with the quicker settings, over form A, which is the lowest with the final ones. These hops can be repeated without end, and each round advances the guest by 1.54 Å along [1 0 0] on average.", "forms": {"A": {"energy, eV": 0.0, "form": "The guest is on a site of Al, 0.09 Å from its centre. Empty site: Al (2.7 Å from the guest)."}, "B": {"energy, eV": 0.36, "form": "The guest is on a site of Al, 0.28 Å from its centre. Empty site: Al (2.4 Å from the guest)."}, "C": {"energy, eV": 0.7, "form": "The guest is on a site of Al, 0.1 Å from its centre. Empty site: Al (3.0 Å from the guest)."}}, "hops": [{"from": "B", "to": "C", "in which": "an atom of Al moves 2.57 Å", "top, eV": 1.7}, {"from": "C", "to": "B", "in which": "an atom of Al moves 2.57 Å", "top, eV": 1.7}, {"from": "B", "to": "B", "in which": "the guest moves 2.14 Å", "top, eV": 1.16}]}, "notes_on_the_results": {"doubts": ["A host atom's hop limits the path, and atoms can take wrong sites well under its top. Cycles with two host atoms on wrong sites weren't tried, so the barrier is an upper bound."]}, "run_times": ["r²SCAN relaxation of the perfect supercell, in our DFT code (125 atoms): 48 s on 16 vCPUs (AMD EPYC).", "r²SCAN single points at the full cutoff, on the fine mesh with a search for lower electronic states, and on the coarse mesh, in our DFT code, 7 runs (124 to 125 atoms): 29 to 39 s each on one H100.", "single points in PBEsol, RPBE, optB86b-vdW, in our DFT code, 4 runs (124 to 125 atoms): 10 to 48 s each on one H100.", "relaxations of a reference crystal or molecule in each functional, in our DFT code, 8 runs (1 to 5 atoms): 5 to 54 s each on 8 vCPUs (AMD EPYC).", "a search for forms and paths with the learned potential PET-MAD-S 1.6, which only proposes structures (124 atoms): 703 s on 8 vCPUs (AMD EPYC).", "a stretch of the search for the lowest path, which is many r²SCAN relaxations and elastic bands, in our DFT code (124 atoms): 156 s on one H100.", "a search for single sites' forms with the learned potential PET-MAD-S 1.6, which only proposes structures, 2 runs (124 to 125 atoms): 179 to 643 s each on 4 vCPUs (AMD EPYC).", "r²SCAN relaxations of one site, in our DFT code, 2 runs (124 to 125 atoms): 123 to 258 s each on 8 vCPUs (AMD EPYC, AMD EPYC 9755)."]}